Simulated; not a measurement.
{"formula": "C4H6N4O", "space_group": "P2_1/c", "property": "relaxed structure and formation energy", "method": {"name": "r²SCAN+rVV10", "program": "dft", "known_error": "On molecular and organic crystals with hydrogen in our tests, none with a Hubbard U, it put 14 formation energies 0.1 eV per atom below their measured enthalpies, and made volumes 5% too small, on average. Its competing phases and elements may have used any of our builds. Put on one zero, their energies agreed within 0.13 meV per atom in nine of ten, but about one magnetic run in fifty ended in another state."}, "notes": ["The hull is built from a list of measured and predicted phases of these elements, in the same method. Most of those were relaxed by a learned potential and then loosely by DFT, which in a few left the potential's cell as it was.", "The formation energy leaves out zero-point energy, which matters with so much hydrogen, and in our tests those of compounds rich in N–H bonds lay 0.06 to 0.19 eV per atom below their measured enthalpies.", "The cohesive energy is relative to free atoms, and not to free molecules.", "An organic compound can lie far above the hull and still keep, since its bonds change only over high barriers.", "The groups are judged by their atoms' distances, and leave out bonds to metals.", "A label such as C1 counts that element's sites, in the structure's order.", "The formation energy is relative to graphite, H₂ molecules, O₂ molecules and N₂ molecules.", "In a crystal of molecules, the gap in r²SCAN+rVV10 was typically 35 to 45% narrower than by G₀W₀ in our tests."], "caution": "Some of these results are doubtful; see the notes after them.", "structure": {"cell": {"a": 7.547, "b": 9.661, "c": 7.231, "beta": 113.1}, "sites": [["C", "4e", 0.0277, 0.2375, 0.1955], ["C", "4e", 0.2321, 0.6471, 0.0325], ["C", "4e", 0.247, 0.6044, 0.5183], ["C", "4e", 0.3333, 0.7307, 0.6016], ["H", "4e", 0.0038, 0.5251, 0.291], ["H", "4e", 0.2032, 0.0458, 0.6122], ["H", "4e", 0.2543, 0.1715, 0.9175], ["H", "4e", 0.2698, 0.1476, 0.3996], ["H", "4e", 0.4327, 0.5206, 0.2338], ["H", "4e", 0.4737, 0.7314, 0.7233], ["O", "4e", 0.3175, 0.0143, 0.0665], ["N", "4e", 0.0528, 0.6426, 0.8834], ["N", "4e", 0.0618, 0.6146, 0.3683], ["N", "4e", 0.2053, 0.2382, 0.3395], ["N", "4e", 0.3059, 0.5214, 0.1093]], "relaxed_in": "r²SCAN+rVV10", "before_relaxation": {"source": "a measured one from the Crystallography Open Database", "space_group": "P2_1/c", "cell": {"a": 7.715, "b": 9.723, "c": 7.451, "beta": 114.45}, "sites": [["C", "4e", 0.0269, 0.238, 0.1958], ["C", "4e", 0.2308, 0.6486, 0.0334], ["C", "4e", 0.2455, 0.6053, 0.5181], ["C", "4e", 0.33, 0.7305, 0.602], ["H", "4e", 0.01, 0.536, 0.302], ["H", "4e", 0.214, 0.035, 0.607], ["H", "4e", 0.247, 0.18, 0.897], ["H", "4e", 0.261, 0.159, 0.39], ["H", "4e", 0.416, 0.5258, 0.214], ["H", "4e", 0.4545, 0.7321, 0.7052], ["O", "4e", 0.3155, 0.0129, 0.0654], ["N", "4e", 0.0525, 0.643, 0.8832], ["N", "4e", 0.0626, 0.6156, 0.3674], ["N", "4e", 0.2024, 0.238, 0.3406], ["N", "4e", 0.3045, 0.5234, 0.1101]]}}, "values": {"formation_energy_eV_per_atom": -0.322, "energy_above_hull_meV_per_atom": 61, "cohesive_energy_eV_per_atom": 4.78, "band_gap_eV": 3.81, "gap_is_direct": false, "least_direct_gap_eV": 3.88, "density_g_per_cm3": 1.73, "volume_Å3_per_atom": 8.08, "magnetic_order": "none", "covalent_groups_of_non_metals_per_formula_unit": {"C4H6N4O": 1}, "dimensions_of_bonding": 0, "is_polar": false, "nearest_neighbours_Å": {"H–N": 1.01, "C–H": 1.08, "C–O": 1.25, "C–N": 1.33}, "neighbours": {"C1": "3 N (1 at 1.33, 1 at 1.34 and 1 at 1.36 Å)", "C2": "2 N at 1.36 Å and 1 C at 1.39 Å", "C3": "1 O at 1.25 Å, 1 N at 1.40 Å and 1 C at 1.40 Å", "C4": "1 H at 1.08 Å and 2 C at 1.39 and 1.40 Å (C–C–C 119°)", "H1": "1 N at 1.03 Å, facing 1 N at 1.99 Å (N–H···N 165°)", "H2 and H4": "1 N at 1.01 to 1.02 Å, facing 1 N at 2.16 to 2.17 Å (N–H···N 149 to 166°)", "H3 and H5": "1 N at 1.02 to 1.03 Å, facing 1 O at 1.81 to 1.87 Å (N–H···O 171 to 173°)", "H6": "1 C at 1.08 Å", "O": "1 C at 1.25 Å", "N1": "2 C at 1.33 and 1.36 Å (117° apart)", "N2": "1 H at 1.03 Å and 2 C at 1.36 and 1.40 Å (C–N–C 123°)", "N3 and N4": "2 H at 1.01 to 1.03 Å (116 to 119° apart) and 1 C at 1.34 to 1.36 Å"}, "lowest_mixture_of_other_formulas": [{"formula": "C3H6N6", "space_group": "P2_1/c", "share_of_atoms": 0.5, "formation_energy_eV_per_atom": -0.23}, {"formula": "NH4CH2O2N", "space_group": "Ibam", "share_of_atoms": 0.367, "formation_energy_eV_per_atom": -0.731, "structure_is_from": "the Materials Project"}, {"formula": "C", "share_of_atoms": 0.133}], "energy_above_that_mixture_meV_per_atom": 61}, "measured": ["Measured at 173 K: a = 7.715 Å, b = 9.723 Å, c = 7.451 Å and β = 114.45° (Gerhardt et al., Acta Crystallographica C, 2011; COD 2018079). The relaxed volume is 4.7% smaller. In the measured cell, the relaxed fractional coordinates put every atom but H within 0.03 Å of its measured place, and every H within 0.17 Å. A measured place of H is often rough, above all where it was found with X-rays, which hardly see H and put it too near the atom that it is bonded to.", "Measured: volume 8.48 Å³/atom (173 K, diffraction)."], "notes_on_the_results": {"notes": ["DFT reaches this structure both by itself and after a learned potential has taken the relaxation's first steps. No distortion of lower symmetry was looked for, except any that an order of spins or orbitals brings, so the crystal may be unstable against one.", "The strongest bonds, judged by their lengths, form separate C₄H₆ON₄ groups, and the shortest contact between those is H–O at 1.81 Å. Between atoms other than H it is O–N at 2.84 Å.", "Learned potentials relaxed some other structures of this formula and put them higher, and DFT didn't calculate them, so one may still be lower.", "The relaxed crystal is itself among the listed phases, and the Materials Project or the COD lists a sample in its space group.", "No moments survive from a start with parallel spins.", "The band gap is indirect, from a point near k = (0, 0.33, 0) to a point near k = (0.48, 0.22, 0). The least direct gap lies at a point near k = (0, 0.33, 0). Here k is in the reciprocal axes of the conventional cell."]}, "run_times": {"relaxation_and_ground_state": ["The learned potential PET-MAD, first guess at the structure, which DFT may not use (60 atoms): 44 s on 4 vCPUs (AMD EPYC).", "r²SCAN+rVV10 single point, 2 runs (60 atoms, 3×3×3 k-mesh, spin-polarised): 15 s each on 16 vCPUs (Intel Xeon).", "r²SCAN+rVV10 relaxation, 5 runs (60 atoms): from 6 s (24 k-points, 2 steps) to 28 s (3×3×3 k-mesh, 14 steps) on 16 vCPUs, summing to 98 s.", "r²SCAN+rVV10 single point with band energies, 3 runs (60 atoms, 24 k-points): from 17 s (bands at 34 k-points) to 31 s (bands at 72 k-points) on 16 vCPUs (Intel Xeon), summing to 67 s.", "Together these used 55 vCPU-minutes."]}}